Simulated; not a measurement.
{"formula": "Ni2RhTe2", "space_group": "P2_1/m", "property": "relaxed structure and formation energy", "method": {"name": "r²SCAN", "program": "our DFT code", "known_error": "On magnetic metals in our tests, it missed measured formation enthalpies by 0.08 eV per atom and volumes by 2% on average. Its competing phases and elements may have used any of our builds. Put on one zero, their energies agreed within 0.13 meV per atom in nine of ten, but about one magnetic run in fifty ended in another state."}, "notes": ["A learned potential took the relaxation's first steps, and DFT finished it. No distortion of lower symmetry was looked for, except any that an order of spins or orbitals brings, so the crystal may be unstable against one.", "The values with spin–orbit coupling rest on a further run, with no atom moved and the spins started along c. All the others leave it out. In our tests on six compounds, our DFT code and VASP differed by 0.01 eV per atom on average in the coupling's effect on the formation energy.", "The hull is built from a list of measured and predicted phases of these elements, in the same method. Most of those were relaxed by a learned potential and then loosely by DFT, which in a few left the potential's cell as it was.", "In our tests the cohesive energies of 22 transition metals missed by 0.4 eV per atom on average, and a compound carries its elements' errors in proportion.", "The states at the Fermi level are averaged over about 0.1 eV.", "A label such as Ni1 counts that element's sites, in the structure's order.", "The formation energy is relative to ferromagnetic fcc Ni, fcc Rh and trigonal Te.", "Our list of phases has no other structure of this formula, so none was compared.", "r²SCAN can give a metal moments that are too large, or that the real one lacks, and can choose the wrong order."], "caution": "Some of these results are doubtful; see the notes after them.", "values": {"formation_energy_eV_per_atom": -0.183, "energy_above_hull_meV_per_atom": 110, "cohesive_energy_eV_per_atom": 4.04, "band_gap_eV": 0.0, "states_at_fermi_level_per_eV_per_atom": 0.58, "unenhanced_sommerfeld_coefficient_mJ_per_K2_per_mol_of_atoms": 1.37, "density_g_per_cm3": 8.59, "volume_Å3_per_atom": 18.39, "magnetic_order": "antiferromagnetic", "kind_of_order_is_decided_in_this_method": false, "net_moment_μB_per_formula_unit": 0.0, "formation_energy_with_spin_orbit_eV_per_atom": -0.172, "band_gap_with_spin_orbit_eV": 0.0, "states_at_fermi_level_with_spin_orbit_per_eV_per_atom": 0.59, "dimensions_of_bonding": 3, "is_polar": false, "nearest_neighbours_Å": {"Ni–Ni": 2.54, "Ni–Te": 2.57, "Rh–Te": 2.59}, "neighbours": {"Ni1": "5 Ni (1 at 2.54 and 4 at 2.64 Å), 4 Te (1 at 2.58, 1 at 2.59 and 2 at 2.62 Å) and 2 Rh at 2.73 Å [NiTe₄ tetrahedron, angles 94 to 119°]", "Ni2": "3 Ni (1 at 2.54 and 2 at 2.64 Å), 5 Te (1 at 2.57, 2 at 2.63 and 2 at 2.73 Å) and 1 Rh at 2.72 Å", "Rh": "4 Te (1 at 2.59, 2 at 2.60 and 1 at 2.62 Å), 3 Ni (1 at 2.72 and 2 at 2.73 Å) and 2 Rh at 2.84 Å [RhTe₄ tetrahedron, angles 94 to 117°]", "Te1": "6 Ni at 2.57 to 2.63 Å and 1 Rh at 2.59 Å", "Te2": "3 Ni (1 at 2.58 and 2 at 2.73 Å) and 3 Rh (2 at 2.60 and 1 at 2.62 Å)"}, "lowest_mixture_of_other_formulas": [{"formula": "NiRh2Te4", "space_group": "Fd-3m", "share_of_atoms": 0.7, "formation_energy_eV_per_atom": -0.417, "structure_is_by_analogy": true}, {"formula": "Ni", "share_of_atoms": 0.3}], "energy_above_that_mixture_meV_per_atom": 110}, "structure": {"cell": {"a": 6.178, "b": 3.816, "c": 7.803, "beta": 91.11}, "sites": [["Ni", "2e", 0.0032, 0.25, 0.3834], ["Ni", "2e", 0.2914, 0.25, 0.62], ["Rh", "2e", 0.9843, 0.25, 0.8658], ["Te", "2e", 0.7064, 0.25, 0.6126], ["Te", "2e", 0.7291, 0.25, 0.1304]], "relaxed_in": "r²SCAN", "before_relaxation": {"source": "a calculated one from the Open Quantum Materials Database", "space_group": "P2_1/m", "cell": {"a": 6.17, "b": 3.833, "c": 7.753, "beta": 92.09}, "sites": [["Ni", "2e", 0.0013, 0.25, 0.3807], ["Ni", "2e", 0.2961, 0.25, 0.6272], ["Rh", "2e", 0.9897, 0.25, 0.8687], ["Te", "2e", 0.7085, 0.25, 0.6119], ["Te", "2e", 0.7166, 0.25, 0.1229]]}}, "notes_on_the_results": {"notes": ["Through its 4 Te, Ni1 shares edges with 5 Ni and 2 Rh, and corners with 7 Ni (Ni–Te–Ni 94 to 138°) and 2 Rh. Through its 5 Te, Ni2 shares edges with 7 Ni and 1 Rh, and corners with 5 Ni (Ni–Te–Ni 122 to 138°) and 7 Rh. Through its 4 Te, Rh shares edges with 3 Ni and 2 Rh, and corners with 9 Ni and 2 Rh (Rh–Te–Rh 94°).", "The magnetic order is undecided, since the lowest states are too close to rank with confidence."]}, "run_times": {"relaxation_and_ground_state": ["The learned potential PET-OMat, first guess at the structure, which DFT may not use (10 atoms): 9 s on 4 vCPUs (AMD EPYC).", "Our DFT code, r²SCAN single point, 2 runs (10 atoms): 13 s (48 k-points, spin-polarised) and 35 s (240 k-points, light settings) on 4 vCPUs.", "Our DFT code, r²SCAN single point, 25 runs (spin-polarised): from 7 s (10 atoms, 240 k-points, light settings) to 1.7 min (20 atoms, 240 k-points) on 16 vCPUs, summing to 14 min.", "Our DFT code, r²SCAN relaxation (10 atoms, 200 k-points, spin-polarised, 7 steps): 44 s on 16 vCPUs (Intel Xeon).", "Our DFT code, r²SCAN single point, 7 runs (spin-polarised, light settings): from 95 s (20 atoms, 120 k-points) to 3.6 min (10 atoms, 240 k-points) on 16 vCPUs, summing to 17 min.", "Our DFT code, r²SCAN single point with band energies (20 atoms, 240 k-points, bands at 201 k-points, spin-polarised): 85 s on 16 vCPUs (AMD EPYC).", "Our DFT code, r²SCAN single point with density of states (20 atoms, 56 k-points, 448-point k-mesh for the density of states, spin-polarised): 90 s on 16 vCPUs (Intel Xeon).", "Our DFT code, r²SCAN+SOC single point with density of states (20 atoms, 56 k-points, 448-point k-mesh for the density of states): 2.4 min on 16 vCPUs (AMD EPYC).", "Together these used 9.9 vCPU-hours."]}}